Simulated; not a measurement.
{"formula": "BeSb2F12", "space_group": "P1", "property": "one free layer's structure and bands, and the energy to peel it off the crystal", "method": {"name": "r²SCAN+rVV10, with HSE06 for the gap that is marked so", "program": "dft", "known_error": "In our tests its exfoliation energies lay within the wide scatter of measurements for three crystals and 35% under the one measurement for a fourth, the gaps of 11 monolayers were on average a fifth narrower than tunnelling spectra give on a substrate (which itself narrows them), and the ionisation energies of three dichalcogenides were within 0.15 eV of the usual values on a substrate, so that with the narrow gaps their affinities came out 0.4 to 0.6 eV too large, while wide-gap BN's ionisation energy was 1.5 eV too small. Those tests were all without HSE06."}, "notes": ["Here k is in the reciprocal vectors of the layer's cell.", "The layer is polar, so its ionisation energies and affinities are for its lower face and then its upper one, by the heights in its structure.", "The layer's other figures leave out spin–orbit coupling.", "The shortest contact between the crystal's layers is F–F.", "The layer was relaxed with about 14 Å of vacuum between its images, keeping its symmetry, and wasn't tested for distortions or unstable vibrations. Its cell is converged to about 0.3% by its stress, with any steps made between relaxations in fixed cells.", "The space group and the ground state are the bulk crystal's, as are the sizes of the errors in the later notes, though their warnings about the method hold for the layer too.", "The remaining notes are on the crystal's structure and ground state.", "The gap of a halide in r²SCAN+rVV10 is typically 25 to 35% too narrow, by our tests."], "caution": "Some of these results are doubtful; see the notes after them.", "values": {"exfoliation_energy_meV_per_Å2": 16.6, "exfoliation_energy_meV_per_atom": 26, "layer_band_gap_eV": 5.68, "layer_gap_is_direct": null, "layer_least_direct_gap_eV": 5.78, "layer_least_direct_gap_at": "Γ", "layer_band_gap_hse06_eV": 7.22, "layer_band_gap_with_spin_orbit_eV": 5.69, "layer_ionisation_energy_eV": [11.0, 11.16], "layer_electron_affinity_eV": [5.32, 5.48], "layer_step_in_vacuum_level_eV": 0.16, "layer_magnetic_order": "none", "layer_thickness_between_outermost_nuclei_Å": 7.25, "layer_strain_when_freed_percent": {"least": -0.2, "greatest": 0.0}, "layer_spacing_in_the_crystal_Å": 8.12, "shortest_contact_between_layers_Å": 2.82}, "structure": {"free_layer": {"layer_group_in_its_standard_setting": "p1", "cell": {"a": 4.81, "b": 4.863, "gamma": 100.35}, "columns": ["element", "x", "y", "height_Å"], "atoms": [["Be", 0.0143, 0.9958, -0.116], ["Sb", 0.7738, 0.4522, -2.138], ["Sb", 0.4926, 0.9312, 2.178], ["F", 0.6752, 0.6376, -3.626], ["F", 0.0995, 0.3786, -2.95], ["F", 0.5617, 0.0987, -2.442], ["F", 0.0091, 0.8016, -1.382], ["F", 0.5005, 0.5485, -0.998], ["F", 0.9235, 0.2777, -0.516], ["F", 0.3195, 0.0525, 0.465], ["F", 0.7978, 0.8457, 0.937], ["F", 0.2852, 0.5865, 1.669], ["F", 0.7163, 0.2845, 2.167], ["F", 0.1974, 0.0451, 3.088], ["F", 0.6585, 0.7897, 3.626]], "relaxed_in": "r²SCAN+rVV10"}, "bulk_crystal": {"cell": {"a": 4.866, "b": 4.816, "c": 8.459, "alpha": 74.2, "beta": 83.88, "gamma": 79.77}, "sites": [["Be", "1a", 0, 0, 0], ["Sb", "1a", 0.0367, 0.3483, 0.2819], ["Sb", "1a", 0.5714, 0.8674, 0.7545], ["F", "1a", 0.1362, 0.7248, 0.1306], ["F", "1a", 0.1566, 0.4326, 0.4611], ["F", "1a", 0.2109, 0.0624, 0.8441], ["F", "1a", 0.388, 0.1717, 0.2199], ["F", "1a", 0.4088, 0.8413, 0.5725], ["F", "1a", 0.4577, 0.5321, 0.896], ["F", "1a", 0.656, 0.2387, 0.6533], ["F", "1a", 0.6831, 0.5694, 0.2825], ["F", "1a", 0.7206, 0.9333, 0.9537], ["F", "1a", 0.9101, -0.0005, 0.3907], ["F", "1a", 0.9388, 0.273, 0.0709], ["F", "1a", 0.9299, 0.6699, 0.7257]], "relaxed_in": "r²SCAN+rVV10", "starting_structure": "a guess, made by putting other elements into another crystal's structure, and relaxing or resizing it with learned potentials"}}, "ground_state": {"method": "r²SCAN+rVV10", "program": "dft", "energy_above_hull_meV_per_atom": 0, "magnetic_order": "none"}, "notes_on_the_results": {"notes": ["The layer's gap comes out indirect, with its valence top at a point near k = (0.42, 0.31) and its conduction bottom at Γ, but by under 0.1 eV, too little for the method to settle.", "In HSE06, by the DFT code, at the same positions and without spin–orbit coupling or a dipole correction, the layer's gap is 7.22 eV, direct or nearly so. The crystal's gap in HSE06 is 6.99 eV.", "In the DFT code's r²SCAN+rVV10, with no dipole correction, the layer's gap is 5.69 eV with spin–orbit coupling and 5.69 eV without."]}, "run_times": {"this_property": ["r²SCAN+rVV10 single point, 3 runs (15 atoms, 100 k-points): 5 to 11 s each on 16 vCPUs, summing to 27 s.", "r²SCAN+rVV10 single point, 3 runs (15 atoms, cell with vacuum): from 19 s (16 k-points) to 30 s (25 k-points) on 4 vCPUs (Intel Xeon), summing to 70 s.", "r²SCAN+rVV10 relaxation in a fixed cell, 5 runs (15 atoms, 25 k-points, cell with vacuum): from 8 s (6 steps) to 19 s (7 steps) on 16 vCPUs, summing to 68 s.", "r²SCAN+rVV10 single point with band energies, 4 runs (15 atoms, 25 k-points, cell with vacuum): from 12 s to 41 s (both of those: bands at 29 k-points) on 16 vCPUs (Intel Xeon), summing to 1.8 min.", "HSE06 single point with band energies, 2 runs (15 atoms): 26 s (32 k-points, bands at 1 k-point) and 93 s (16 k-points, bands at 4 k-points, cell with vacuum) on 16 vCPUs (Intel Xeon).", "r²SCAN+rVV10+SOC single point with band energies (15 atoms, 16 k-points, bands at 14 k-points, cell with vacuum): 37 s on 16 vCPUs (Intel Xeon).", "Together these used 1.7 vCPU-hours."]}}